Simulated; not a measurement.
{"formula": "CaRhIrSn2", "space_group": "P4/nmm", "property": "relaxed structure and formation energy", "method": {"name": "r²SCAN", "program": "our DFT code", "known_error": "On alloys and other crystals with few anions or none in our tests, it missed measured formation enthalpies by 0.05 eV per atom and volumes by 1.5% on average. Its competing phases and elements may have used any of our builds. Put on one zero, their energies agreed within 0.13 meV per atom in nine of ten, but about one magnetic run in fifty ended in another state."}, "notes": ["A learned potential took the relaxation's first steps, and DFT finished it. No distortion of lower symmetry was looked for, except any that an order of spins or orbitals brings, so the crystal may be unstable against one.", "The values with spin–orbit coupling rest on a further run, with no atom moved. All the others leave it out. In our tests on six compounds, our DFT code and VASP differed by 0.01 eV per atom on average in the coupling's effect on the formation energy.", "The hull is built from a list of measured and predicted phases of these elements, in the same method. Most of those were relaxed by a learned potential and then loosely by DFT, which in a few left the potential's cell as it was.", "In our tests the cohesive energies of 22 transition metals missed by 0.4 eV per atom on average, and a compound carries its elements' errors in proportion.", "The states at the Fermi level are averaged over about 0.1 eV.", "A label such as Sn1 counts that element's sites, in the structure's order.", "The formation energy is relative to fcc Ca, fcc Rh, fcc Ir and grey Sn.", "Our list of phases has no other structure of this formula, so none was compared.", "r²SCAN puts grey tin, the reference for Sn, about 0.1 eV per atom too far below white tin, the metal (against the real difference in Mehl et al., arXiv:2010.07168). So a metal's formation energy can be about 0.1 eV too high for each Sn atom, as our fit to measured intermetallics also finds, with a wide scatter. That changes its energy above the hull only where elemental Sn is a competing phase."], "structure": {"origin_choice": 2, "cell": {"a": 4.464, "c": 10.766}, "sites": [["Ca", "2c", 0.25, 0.25, 0.2441], ["Rh", "2a", 0.75, 0.25, 0], ["Ir", "2c", 0.25, 0.25, 0.6338], ["Sn", "2b", 0.75, 0.25, 0.5], ["Sn", "2c", 0.25, 0.25, 0.8744]], "relaxed_in": "r²SCAN", "before_relaxation": {"source": "a calculated one from the Open Quantum Materials Database", "space_group": "P4/nmm", "origin_choice": 2, "cell": {"a": 4.494, "c": 10.878}, "sites": [["Ca", "2c", 0.25, 0.25, 0.2435], ["Rh", "2a", 0.75, 0.25, 0], ["Ir", "2c", 0.25, 0.25, 0.6339], ["Sn", "2b", 0.75, 0.25, 0.5], ["Sn", "2c", 0.25, 0.25, 0.8736]]}}, "values": {"formation_energy_eV_per_atom": -0.595, "energy_above_hull_meV_per_atom": 11, "cohesive_energy_eV_per_atom": 4.83, "band_gap_eV": 0.0, "states_at_fermi_level_per_eV_per_atom": 0.44, "unenhanced_sommerfeld_coefficient_mJ_per_K2_per_mol_of_atoms": 1.03, "density_g_per_cm3": 8.87, "volume_Å3_per_atom": 21.45, "magnetic_order": "none", "formation_energy_with_spin_orbit_eV_per_atom": -0.585, "band_gap_with_spin_orbit_eV": 0.0, "states_at_fermi_level_with_spin_orbit_per_eV_per_atom": 0.43, "dimensions_of_bonding": 3, "is_polar": false, "nearest_neighbours_Å": {"Ir–Sn": 2.59, "Rh–Sn": 2.61, "Ca–Sn": 3.4}, "neighbours": {"Ca": "8 Sn (4 at 3.40 and 4 at 3.55 Å), 4 Ir at 3.42 Å and 4 Rh at 3.45 Å [1 more Sn at 3.98 Å]", "Rh": "4 Sn at 2.61 Å, 4 Rh at 3.16 Å and 4 Ca at 3.45 Å", "Ir": "5 Sn (1 at 2.59 and 4 at 2.66 Å) and 4 Ca at 3.42 Å", "Sn1": "4 Ir at 2.66 Å, 4 Sn at 3.16 Å and 4 Ca at 3.55 Å [distorted cuboctahedron]", "Sn2": "1 Ir at 2.59 Å, 4 Rh at 2.61 Å and 4 Ca at 3.40 Å [1 more Ca at 3.98 Å]"}, "lowest_mixture_of_other_formulas": [{"formula": "CaRh4Sn6", "space_group": "I-42m", "share_of_atoms": 0.471, "formation_energy_eV_per_atom": -0.597, "structure_is_from": "OQMD"}, {"formula": "CaIrSn2", "space_group": "Cmcm", "share_of_atoms": 0.229, "formation_energy_eV_per_atom": -0.629, "structure_is_from": "the Materials Project"}, {"formula": "CaIr2", "space_group": "P6_3/mmc", "share_of_atoms": 0.214, "formation_energy_eV_per_atom": -0.545, "structure_is_by_analogy": true}, {"formula": "CaRhSn", "space_group": "Pnma", "share_of_atoms": 0.086, "formation_energy_eV_per_atom": -0.751, "structure_is_from": "OQMD"}], "energy_above_that_mixture_meV_per_atom": 11}, "notes_on_the_results": {"notes": ["No lower state came from starting with parallel or opposed spins."]}, "run_times": {"relaxation_and_ground_state": ["The learned potential PET-MAD, first guess at the structure, which DFT may not use (10 atoms): 14 s on 4 vCPUs (AMD EPYC).", "Our DFT code, r²SCAN single point, 9 runs: from 13 s (10 atoms, 144 k-points, light settings) to 56 s (20 atoms, 72 k-points, spin-polarised, light settings) on 4 vCPUs (AMD EPYC), summing to 4.2 min.", "Our DFT code, r²SCAN single point, 2 runs (20 atoms, 72 k-points, spin-polarised, light settings): 23 s each on 16 vCPUs (AMD EPYC).", "Our DFT code, r²SCAN relaxation, 2 runs (10 atoms, 5 steps): 10 s (196 k-points) and 14 s (384 k-points) on 16 vCPUs (AMD EPYC).", "Our DFT code, r²SCAN single point with band energies (10 atoms, 200 k-points, bands at 121 k-points): 13 s on 16 vCPUs (AMD EPYC).", "Our DFT code, r²SCAN single point with density of states (10 atoms, 147 k-points, 1,176-point k-mesh for the density of states): 11 s on 16 vCPUs (AMD EPYC).", "Our DFT code, r²SCAN+SOC single point with density of states (10 atoms, 147 k-points, 1,176-point k-mesh for the density of states): 49 s on 16 vCPUs (AMD EPYC).", "Together these used 56 vCPU-minutes."]}}